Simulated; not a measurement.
{"formula": "RbFeF4", "space_group": "Pbcm", "property": "band gap and magnetic moments under pressure", "method": {"name": "r²SCAN+U (U = 2.5 eV on Fe), from cells of slightly less and more volume with the shape and atoms relaxed, at 0 K", "program": "dft", "known_error": "In our tests of r²SCAN on nine mostly stiff crystals without moments, the gap's dE/d ln V was on average 1.0 eV from the measured one and its dE/dP 7 meV per GPa, though a soft crystal's error per GPa can be many times that, and those tests say nothing of a magnet's slopes."}, "notes": ["The remaining notes are on the crystal's structure and ground state.", "In our tests on five chlorides and bromides, the gap in r²SCAN with a U was up to 1.5 eV too narrow. We have tested no fluoride, whose gap may be several eV too narrow.", "r²SCAN+U can choose the wrong magnetic order, or give one to a crystal that really has none."], "caution": "Some of these results are doubtful; see the notes after them.", "values": {"gap_slope_with_pressure_meV_per_GPa": -17.7, "gap_slope_with_log_volume_eV": 0.75, "least_direct_gap_slope_with_log_volume_eV": 0.75, "log_moment_slope_with_log_volume": -0.01, "hydrostatic_bulk_modulus_GPa": 42.7}, "structure": {"cell": {"a": 6.206, "b": 7.67, "c": 7.715}, "sites": [["Rb", "4d", 0.4864, 0.2053, 0.25], ["Fe", "4a", 0, 0, 0], ["F", "4c", 0.0875, 0.25, 0], ["F", "4d", 0.069, 0.514, 0.25], ["F", "8e", 0.2873, 0.5568, 0.5463]], "relaxed_in": "r²SCAN+U (U = 2.5 eV on Fe)", "starting_structure": "a measured one from the Crystallography Open Database"}, "ground_state": {"method": "r²SCAN+U", "program": "dft", "energy_above_hull_meV_per_atom": 0, "band_gap_eV": 3.57, "magnetic_order": "antiferromagnetic"}, "notes_on_the_results": {"notes": ["With 2% less and more volume (steps of 0.02 in ln V), and the shape and atoms relaxed, in the same magnetic order, the pressure changes by +0.92 and −0.79 GPa, which is a bulk modulus of 42.7 GPa. Each 1% of volume changes a by 0.56%, b by 0.25% and c by 0.19%.", "The r²SCAN+U gap changes by −16 meV when squeezed and by +15 meV when stretched, so dE/d ln V is 0.75 eV and dE/dP is −17.7 meV per GPa.", "The gap stays direct, so the least direct gap has nearly the same slope.", "The integral of the spin density's size, which is 0.80 μB per atom, changes by +0.01% when squeezed and by −0.02% when stretched, so d ln m/d ln V is −0.01.", "Its elastic constants didn't settle whether the structure is mechanically stable, and these results are for it with its symmetry kept.", "A slope of under 1 eV in the volume is within the method's error, so even its sign is unsure."]}, "run_times": {"this_property": ["r²SCAN+U relaxation in a fixed cell, 6 runs (48 atoms, 75 k-points, spin-polarised): from 36 s (1 step) to 76 s (4 steps) on 16 vCPUs (AMD EPYC), summing to 5.7 min.", "r²SCAN+U single point with band energies, 3 runs (48 atoms, 75 k-points, bands at 34 k-points, spin-polarised): 44 to 55 s each on 16 vCPUs (AMD EPYC), summing to 2.5 min.", "Together these used 2.2 vCPU-hours."]}}